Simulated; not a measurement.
{"formula": "BaMoO4", "space_group": "I4_1/a", "property": "elastic stiffness", "method": {"name": "r²SCAN, from the stresses under strains of about 1% with the atoms relaxed, at 0 K", "program": "dft", "known_error": "In our tests of r²SCAN on semiconductors and insulators without moments, the bulk modulus was typically 6% from the measured one (167 crystals), and the shear modulus 4%, mostly too high (57)."}, "notes": ["The constants are the independent ones, in Voigt's notation, with x along a and y in the plane of a and b.", "The first three moduli are a polycrystal's, as Hill's means of Reuss's and Voigt's bounds, and they give the sound speeds and the Debye temperature. The hydrostatic bulk modulus is a single crystal's, in the limit of zero pressure. The minimum conductivity is Cahill's estimate of what vibrations alone would carry in the same solid fully disordered, at high temperature, and isn't the crystal's.", "An elastically stable crystal can still have unstable vibrations.", "The remaining notes are on the crystal's structure and ground state.", "In a wide-gap oxide of Ti, V, Nb, Ta, Mo or W, the gap in r²SCAN is typically 0 to 15% below the measured edge of absorption, by our tests."], "caution": "The crystal's structure or ground state is in some doubt; see the notes after the results.", "values": {"bulk_modulus_GPa": 63.4, "shear_modulus_GPa": 25.7, "young_modulus_GPa": 67.9, "poisson_ratio": 0.32, "elastically_stable": true, "elastic_constants_GPa": {"C11": 97.7, "C12": 56.3, "C13": 45.0, "C33": 86.0, "C44": 28.6, "C66": 34.0, "C16": -11.5}, "density_g_per_cm3": 4.91, "hydrostatic_bulk_modulus_GPa": 63.0, "bulk_modulus_bounds_GPa": [63.0, 63.8], "shear_modulus_bounds_GPa": [24.2, 27.2], "universal_anisotropy_index": 0.65, "bulk_over_shear_modulus": 2.47, "young_moduli_along_x_y_z_GPa": [51.2, 51.2, 59.7], "linear_compressibilities_along_x_y_z_per_TPa": [4.46, 4.46, 6.96], "longitudinal_sound_speed_km_per_s": 4.46, "transverse_sound_speed_km_per_s": 2.29, "mean_sound_speed_km_per_s": 2.56, "debye_temperature_K": 298, "minimum_lattice_thermal_conductivity_W_per_m_K": 0.77}, "measured": ["The measured bulk modulus is 56 GPa, with its pressure derivative fixed at 4, by x-ray diffraction under pressure, on a powder (Panchal et al., arXiv:cond-mat/0505443, 2005).", "The measured Debye temperature is 295 K, from the low-temperature heat capacity (Morishita et al., Materials Transactions, 2016).", "Crystals usually soften as they warm, so a modulus that is measured at room temperature tends to lie below the true one at 0 K.", "Measured: Debye temperature 295 K (calorimetric, relaxation calorimetry at very low temperatures).", "Measured: bulk modulus 56 GPa (scheelite, high-pressure synchrotron powder X-ray diffraction).", "Measured: density 4.975 g/cm³ (scheelite).", "Measured: density 4.975 g/cm³ (298 K)."], "structure": {"origin_choice": 2, "cell": {"a": 5.615, "c": 12.761}, "sites": [["Ba", "4a", 0, 0.25, 0.125], ["Mo", "4b", 0, 0.25, 0.625], ["O", "16f", 0.1209, 0.0177, 0.7025]], "relaxed_in": "r²SCAN", "starting_structure": "a measured one from the Crystallography Open Database"}, "ground_state": {"method": "r²SCAN", "program": "dft", "energy_above_hull_meV_per_atom": 0, "magnetic_order": "none"}, "notes_on_the_results": {"notes": ["The remaining notes are on the crystal's structure and ground state.", "Learned potentials relaxed some other structures of this formula and put them higher, and DFT didn't calculate them, so one may still be lower."]}, "run_times": {"this_property": ["r²SCAN relaxation in a fixed cell for the elastic constants, 5 runs (12 atoms, 5×5×5 k-mesh): from 10 s (3 steps) to 30 s (6 steps) on 16 vCPUs (AMD EPYC), summing to 91 s."]}}